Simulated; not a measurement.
{"formula": "Ni9PtGe2", "space_group": "P4/mmm", "property": "Bader charges", "method": {"name": "r²SCAN, with Bader's analysis of the density", "program": "our DFT code", "known_error": "In our tests on over 100 crystals, our DFT code's and VASP's mean charges of an element differed by 0.01 e in the median, and by about 0.3 e at most, in perchlorates, where our DFT code's match a calculation with all the electrons."}, "notes": ["Sites are numbered by element in the order of the structure's list, and are given only where an element's atoms differ by 0.05 e or more.", "A Bader charge is not an oxidation state: in a salt it's usually smaller, and in an alloy it also counts how the atoms share the space.", "Our own script averages the atoms' charges, and gives any maximum of the density on a bond between two like atoms of a non-metal or metalloid to those atoms.", "Electrons between the atoms, as in an electride, count as an atom's unless the density has a maximum there.", "The values leave out spin–orbit coupling.", "The remaining notes are on the crystal's structure and ground state.", "r²SCAN can give a metal moments that are too large, or that the real one lacks, and can choose the wrong order."], "values": {"mean_charges_e": {"Ni": 0.03, "Pt": -0.66, "Ge": 0.18}, "charges_of_unlike_sites_e": {"Ni1": 0.22, "Ni2": -0.07, "Ni3": -0.05, "Ni4": 0.08}, "mean_basin_volumes_Å3": {"Ni": 10.5, "Pt": 16.4, "Ge": 12.6}}, "structure": {"cell": {"a": 3.578, "c": 10.628}, "sites": [["Ni", "1a", 0, 0, 0], ["Ni", "2e", 0, 0.5, 0.5], ["Ni", "2g", 0, 0, 0.3368], ["Ni", "4i", 0, 0.5, 0.1724], ["Pt", "1c", 0.5, 0.5, 0], ["Ge", "2h", 0.5, 0.5, 0.3355]], "relaxed_in": "r²SCAN", "starting_structure": "a calculated one from the Alexandria database"}, "ground_state": {"method": "r²SCAN", "program": "our DFT code", "energy_above_hull_meV_per_atom": 43, "magnetic_order": "ferromagnetic"}, "run_times": {"this_property": ["Our DFT code, r²SCAN single point with Bader charges (12 atoms, 784 k-points, spin-polarised): 43 s on 16 vCPUs (AMD EPYC)."]}}